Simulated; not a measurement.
{"formula": "CsPbYCl6", "space_group": "P312", "property": "refractive index and optical absorption", "method": {"name": "r²SCAN+rVV10 by independent particles, moved to HSE06's gap, without excitons, local fields, phonons or spin–orbit coupling", "program": "dft", "known_error": "In our tests on 54 crystals with direct gaps over 1.2 eV, it missed the refractive index measured below the gap by 3% on average, while Abbe numbers were about a quarter too high, and absorption near the edge was often only half the measured."}, "notes": ["The onsets share the error of HSE06's gap. In our tests on ten halides of Tl or Pb, HSE06 without spin–orbit coupling missed the measured gap by 0.3 eV on average, either way.", "In our tests on five halides of Tl or Pb, HSE06's gap with the coupling was 0.4 to 1.0 eV narrower than the measured one.", "Coordinates of k are in the reciprocal axes of the conventional cell.", "The remaining notes are on the crystal's structure and ground state.", "The gap of a halide in r²SCAN+rVV10 is typically 25 to 35% too narrow, by our tests.", "With spin–orbit coupling a gap in r²SCAN+rVV10 is usually too narrow, so it needn't be nearer the real one than the gap without."], "caution": "Some of these results are doubtful; see the notes after them.", "values": {"refractive_index_at_long_wavelengths": 1.72, "electronic_permittivity": 2.94, "refractive_index_at_589_nm": 1.75, "refractive_index_at_589_nm_by_polarisation": {"across c": 1.76, "along c": 1.72}, "birefringence_at_long_wavelengths": 0.035, "birefringence_at_589_nm": 0.04, "abbe_number": 29, "onset_of_direct_absorption_at_1_per_μm_eV": 5.64, "onset_above_band_gap_eV": 0.08, "onset_of_direct_absorption_at_10_per_μm_eV": 5.69, "direct_absorption_at_589_nm_per_μm": 0, "efficiency_of_an_ideal_solar_cell_0.5_μm_thick_by_direct_absorption_percent": 0.0}, "structure": {"cell": {"a": 7.314, "c": 7.112}, "sites": [["Cs", "1a", 0, 0, 0], ["Pb", "1d", "1/3", "2/3", 0.5], ["Y", "1f", "2/3", "1/3", 0.5], ["Cl", "6l", 0.3917, 0.0245, 0.7175]], "relaxed_in": "r²SCAN+rVV10", "starting_structure": "a calculated one from the Alexandria database"}, "ground_state": {"method": "r²SCAN+rVV10", "program": "dft", "energy_above_hull_meV_per_atom": 58, "magnetic_order": "none"}, "notes_on_the_results": {"notes": ["Every transition is moved up by 0.63 eV, which makes the least direct gap 5.64 eV, as in HSE06. The band gap in HSE06 is 5.57 eV, and without phonons nothing is absorbed between the two.", "The transition across r²SCAN+rVV10's least direct gap, at a point near k = (0.33, 0.33, 0.28), is allowed: its Kane energy 2|p|²/m is 2.49 eV, as a mean over polarisations (3.7 across c and 0.00 along c).", "The polarisations' onsets lie close together: their spread, from where one reaches 1 per μm to where all do, is 0.07 eV.", "Up to 13 eV, the mean ε₂, smoothed by 0.1 eV, has 5 peaks, of which the lowest in energy and the most prominent are 5.8 at 5.9 eV, 5.1 at 7.2 eV, 2.6 at 8.9 eV and 2.8 at 12.4 eV.", "Spin–orbit coupling, which is left out, narrows the least direct gap by 1.02 eV, and may move the onsets by as much."]}, "run_times": {"this_property": ["HSE06 single point with band energies (9 atoms, 3×3×3 k-mesh, bands at 7 k-points): 15 s on 16 vCPUs (AMD EPYC).", "r²SCAN+rVV10 single point with independent-particle optics (9 atoms, 4×4×4 k-mesh, 100 bands, k·p interpolation between the k-points): 31 s on 4 vCPUs (AMD EPYC).", "r²SCAN+rVV10 single point with independent-particle optics (9 atoms, 4×4×4 k-mesh, 1 k-point for the optics, 35 empty bands): 19 s on 4 vCPUs (AMD EPYC).", "Together these used 7.3 vCPU-minutes."]}}